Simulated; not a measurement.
{"conductor": "MoSi2 (C11b)", "space_group": "I4/mmm (139)", "shape": "a free-standing (110) film", "atoms_in_the_bare_cut's_repeat": "Mo5Si10", "cover_on_the_upper_face": "N", "nominal_thickness_nm_at_r²SCAN's_lattice": 1.13, "series": ["The (110) films of MoSi2 (C11b), with N on the upper face", "Covers on the 1.13 nm (110) film of MoSi2 (C11b)"], "about": "The ballistic conductance counts the channels that are open along the current, with the atoms at rest. It's the most that this perfect periodic structure could pass, with ideal contacts, and isn't a resistivity: a real line conducts far less once it's longer than a mean free path, and roughness can scatter its surface's states most.", "method": "Plane-wave PAW DFT in VASP, in r²SCAN, PBEsol and RPBE, at 450 eV, with the datasets N, Si and Mo_pv, about 13 Å of vacuum and no dipole correction. The structure is r²SCAN's, and in PBEsol and RPBE it's scaled evenly to that method's own bulk volume, without being relaxed again. The self-consistent run, which gives the work function, has a Gaussian smearing of 0.06 eV, and k-points that span 60 Å or more. In its fixed potential we took the bands and their slopes at 1262 k-points in r²SCAN, on a mesh that is 2 times as fine near the Fermi level. Our own script then continued each level linearly across its cell of that mesh, found the chemical potential at 300 K, and averaged the number of open channels over the electrons' energies. The bulk's values are calculated likewise, along the same direction. The nominal thickness is that of a layer that holds the conductor's atoms at the bulk's mean volume for an atom. The adsorption energy is over the bare film and half of a molecule of N2, at 0 K and with no zero-point energy, so a negative one binds. 1 fΩ m² is 10⁻¹⁵ Ω m², and one quantum is 77.5 µS.", "structure_found_by": "It's a flat cut through the crystal. It keeps r²SCAN's bulk lattice along its plane, in the shortest repeat. PBEsol relaxed all its atoms, both as cut and from a shaken start with no symmetry. The shaken one ended no lower, to within 6 meV, so r²SCAN then relaxed the other. Longer repeats and other packings weren't searched, so it needn't be the lowest form, and a real film might reconstruct or break up. One N atom in each repeat was then set on the upper face at 6 places in turn, and the whole film was shaken and relaxed in PBEsol. Those ended up to 1.53 eV apart, and r²SCAN relaxed the lowest, in any symmetry that it nearly had and that cost it no energy. It did the same for the next that was over 0.02 eV higher, and this is the lower of the two. Other coverages, other orders and starts beneath the face weren't tried. The cover has one atom in each repeat of the bare film, or 5.6 per nm². It's perfectly ordered, so it changes the bands but scatters nothing. Its atoms lie 4.5 Å apart, in rows that are 3.9 Å apart and run at 60° to [1-1-1] and 60° to [1-10]. r²SCAN's relaxation has 0.1 eV of smearing, and k-points that span 40 Å or more. With those it also tried a start with parallel moments and one with mixed signs. No moment of 0.1 μB stayed that lowers the cell by 3 meV, so the final runs start with no spin.", "tests": "Our sums gave free electrons' exact conductance within 1% in one, two and three dimensions, but they can miscount at a node or a small gap, usually upwards, unless the mesh there is very fine. Several metals' bulk conductances are within about 1% of those that a second code, our DFT code, gave by another method, and CoSi's and CuAl2's within 3%. A finer mesh moved most tested bulks' by at most about 1%. In seven films, of Cu, Ru, Mo, NiAl, MoP, CoSi and NbAs, a cutoff of 600 eV, 5 Å more vacuum, denser k-points or a finer mesh for the bands moved r²SCAN's conductance by at most 1.1%, its excess energy by 0.4% and its work function by 0.03 eV (0.7%). ", "lab_check": "The conductance hasn't been checked against measurements. The work functions missed our check, on 24 clean faces of ten elements, in films of 1.5 nm or more, against Derry, Kern and Worth's recommended values (as arXiv:1902.07811 quotes them). On average r²SCAN's were 0.28 eV (5.9%) off, PBEsol's 0.20 eV (4.2%) and RPBE's 0.41 eV (8.7%), mostly too low, where our mark was 5%. Their changes between faces were 38 to 43% off, against a mark of 35%, though about 89% had the right sign.", "results": {"r²SCAN": {"ballistic_conductance_along": {"[1-1-1]": {"in_quanta_of_2e2_over_h_per_nm_of_width": 3.96, "per_area_of_the_cross_section_per_fOhm_m2": 0.271, "the_bulk's_per_fOhm_m2": 0.135, "over_the_bulk's": 2.01, "over_the_bare_film's": 0.863, "quanta_with_the_chemical_potential_shifted_by_eV": {"-0.2": 2.81, "-0.1": 3.28, "+0.1": 4.17, "+0.2": 4.03}, "conductivity_over_the_bulk's_if_all_states_had_one_lifetime": 0.994}, "[1-10]": {"in_quanta_of_2e2_over_h_per_nm_of_width": 3.4, "per_area_of_the_cross_section_per_fOhm_m2": 0.232, "the_bulk's_per_fOhm_m2": 0.113, "over_the_bulk's": 2.07, "over_the_bare_film's": 0.608, "quanta_with_the_chemical_potential_shifted_by_eV": {"-0.2": 2.65, "-0.1": 2.57, "+0.1": 4.59, "+0.2": 5.02}, "conductivity_over_the_bulk's_if_all_states_had_one_lifetime": 0.935}}, "density_of_states_at_the_chemical_potential_per_eV_and_atom_of_the_conductor": 0.295, "the_bulk's_density_of_states": 0.0679, "mean_of_the_two_faces'_work_functions_eV": 4.55, "adsorption_energy_eV_per_atom": -0.63}, "PBEsol": {"lengths_scaled_by": 0.9975, "ballistic_conductance_along": {"[1-1-1]": {"in_quanta_of_2e2_over_h_per_nm_of_width": 4.24, "per_area_of_the_cross_section_per_fOhm_m2": 0.291, "the_bulk's_per_fOhm_m2": 0.156, "over_the_bulk's": 1.87, "over_the_bare_film's": 0.849, "quanta_with_the_chemical_potential_shifted_by_eV": {"-0.2": 3.23, "-0.1": 3.5, "+0.1": 4.38, "+0.2": 4.21}, "conductivity_over_the_bulk's_if_all_states_had_one_lifetime": 0.979}, "[1-10]": {"in_quanta_of_2e2_over_h_per_nm_of_width": 3.95, "per_area_of_the_cross_section_per_fOhm_m2": 0.271, "the_bulk's_per_fOhm_m2": 0.122, "over_the_bulk's": 2.23, "over_the_bare_film's": 0.666, "quanta_with_the_chemical_potential_shifted_by_eV": {"-0.2": 3.1, "-0.1": 2.93, "+0.1": 4.84, "+0.2": 5.2}, "conductivity_over_the_bulk's_if_all_states_had_one_lifetime": 1.09}}, "density_of_states_at_the_chemical_potential_per_eV_and_atom_of_the_conductor": 0.323, "the_bulk's_density_of_states": 0.0801, "mean_of_the_two_faces'_work_functions_eV": 4.65, "adsorption_energy_eV_per_atom": -0.64}, "RPBE": {"lengths_scaled_by": 1.0085, "ballistic_conductance_along": {"[1-1-1]": {"in_quanta_of_2e2_over_h_per_nm_of_width": 4.12, "per_area_of_the_cross_section_per_fOhm_m2": 0.28, "the_bulk's_per_fOhm_m2": 0.145, "over_the_bulk's": 1.93, "over_the_bare_film's": 0.859, "quanta_with_the_chemical_potential_shifted_by_eV": {"-0.2": 3.03, "-0.1": 3.41, "+0.1": 4.27, "+0.2": 4.19}, "conductivity_over_the_bulk's_if_all_states_had_one_lifetime": 0.981}, "[1-10]": {"in_quanta_of_2e2_over_h_per_nm_of_width": 3.67, "per_area_of_the_cross_section_per_fOhm_m2": 0.249, "the_bulk's_per_fOhm_m2": 0.116, "over_the_bulk's": 2.15, "over_the_bare_film's": 0.647, "quanta_with_the_chemical_potential_shifted_by_eV": {"-0.2": 2.86, "-0.1": 2.82, "+0.1": 4.66, "+0.2": 5.07}, "conductivity_over_the_bulk's_if_all_states_had_one_lifetime": 1.03}}, "density_of_states_at_the_chemical_potential_per_eV_and_atom_of_the_conductor": 0.33, "the_bulk's_density_of_states": 0.0802, "mean_of_the_two_faces'_work_functions_eV": 4.44, "adsorption_energy_eV_per_atom": -0.21}}, "agreement_on_the_conductance_per_area": {"[1-1-1]": {"range_across_methods_as_percent_of_their_mean": 7, "it_is": "above the bulk's in every method"}, "[1-10]": {"range_across_methods_as_percent_of_their_mean": 15, "it_is": "above the bulk's in every method"}}, "inside_the_film": {"about": "In r²SCAN. The shares of the conductance along [1-1-1] weigh each state by its projections on the atoms' spheres, which favour d orbitals.", "layers": 5, "spacings_of_the_top_layers_in_the_bulk_and_here_A": [[2.265, 2.219], [2.265, 2.272], [2.265, 2.271]], "the_cover": {"atoms_per_nm2": 5.6, "height_over_the_conductor's_highest_atom_A": 0.93, "bonds_within_1.25_times_its_shortest_A": {"Si": [1.72, 1.72]}, "percent_of_the_conductance": 3.7}, "percent_of_the_conductance_by_layer_from_the_top": [["MoSi2", 21.5], ["MoSi2", 7.0], ["MoSi2", 7.1], ["MoSi2", 8.1], ["MoSi2", 52.5]]}, "structure_in_r²SCAN": {"repeat_A": [[4.5187, 0.0, 0.0], [2.2478, 3.9199, 0.0]], "currents'_directions": {"[1-1-1]": [1.0, 0.0, 0.0], "[1-10]": [0.501, -0.865, 0.0]}, "atoms_A": [["Si", 4.467, 2.582, 7.537], ["Si", 2.268, 1.309, 7.537], ["Mo", -0.016, -0.014, 7.624], ["Si", 1.094, 0.629, 9.771], ["Si", 5.641, 3.263, 9.771], ["Mo", 3.367, 1.946, 9.825], ["Si", 4.487, 2.596, 12.051], ["Si", 2.248, 1.296, 12.051], ["Mo", -0.016, -0.014, 12.079], ["Si", 1.104, 0.633, 14.329], ["Si", 5.631, 3.258, 14.329], ["Mo", 3.367, 1.946, 14.341], ["Si", 4.382, 2.698, 16.576], ["Si", 2.353, 1.194, 16.576], ["Mo", -0.016, -0.014, 16.503], ["N", 1.108, 1.946, 17.503]]}, "run_times": ["r²SCAN relaxation of a bulk crystal, in VASP, 2 runs (3 atoms): 66 to 120 s each on 16 vCPUs (AMD EPYC).", "r²SCAN bands of a bulk crystal, in VASP (3 atoms): 1,870 s on 32 vCPUs (AMD EPYC).", "PBEsol relaxation of a bulk crystal, in VASP, 2 runs (3 atoms): 22 to 82 s each on 16 vCPUs (AMD EPYC).", "PBEsol bands of a bulk crystal, in VASP (3 atoms): 636 s on 32 vCPUs (AMD EPYC).", "RPBE relaxation of a bulk crystal, in VASP, 2 runs (3 atoms): 21 to 88 s each on 16 vCPUs (AMD EPYC).", "RPBE bands of a bulk crystal, in VASP (3 atoms): 575 s on 32 vCPUs (AMD EPYC).", "PBEsol relaxation of a film, in VASP, 10 runs (15 to 16 atoms): 173 to 1,747 s each on 16 vCPUs (AMD EPYC, Intel Xeon).", "r²SCAN relaxation of a film, in VASP, 3 runs (15 to 16 atoms): 746 to 4,005 s each on 16 vCPUs (AMD EPYC, Intel Xeon).", "r²SCAN single point of a film, in VASP, 7 runs (15 to 16 atoms): 470 to 4,519 s each on 16 vCPUs (AMD EPYC).", "r²SCAN bands of a film, in VASP, 2 runs (15 to 16 atoms): 5,266 to 15,536 s each on 16 vCPUs (AMD EPYC).", "r²SCAN single point of a bulk crystal, in VASP (3 atoms): 159 s on 16 vCPUs (Intel Xeon).", "PBEsol bands of a film, in VASP, 2 runs (15 to 16 atoms): 2,489 to 7,509 s each on 16 vCPUs (AMD EPYC, Intel Xeon).", "PBEsol single point of a bulk crystal, in VASP (3 atoms): 127 s on 16 vCPUs (AMD EPYC).", "RPBE bands of a film, in VASP, 2 runs (15 to 16 atoms): 3,427 to 7,676 s each on 16 vCPUs (AMD EPYC).", "RPBE single point of a bulk crystal, in VASP (3 atoms): 90 s on 16 vCPUs (Intel Xeon).", "PBEsol relaxation of a film, in VASP, which ended unfinished (16 atoms): 2,343 s on 16 vCPUs (Intel Xeon).", "r²SCAN relaxation of a molecule, in VASP, 2 runs (2 atoms): 21 to 35 s each on 16 vCPUs (AMD EPYC).", "r²SCAN single point of a molecule, in VASP (2 atoms): 20 s on 16 vCPUs (AMD EPYC).", "PBEsol single point of a film, in VASP (15 atoms): 172 s on 16 vCPUs (AMD EPYC).", "PBEsol relaxation of a molecule, in VASP, 2 runs (2 atoms): 8 to 25 s each on 16 vCPUs (AMD EPYC, Intel Xeon).", "PBEsol single point of a molecule, in VASP (2 atoms): 11 s on 16 vCPUs (AMD EPYC).", "RPBE single point of a film, in VASP (15 atoms): 250 s on 16 vCPUs (AMD EPYC).", "RPBE relaxation of a molecule, in VASP, 2 runs (2 atoms): 7 to 18 s each on 16 vCPUs (AMD EPYC, Intel Xeon).", "RPBE single point of a molecule, in VASP (2 atoms): 19 s on 16 vCPUs (AMD EPYC)."]}